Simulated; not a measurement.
{"formula": "Ti5CoSn3", "space_group": "P6_3/mcm", "property": "orbital make-up of the electronic states", "method": {"name": "r²SCAN, with Löwdin's projections of the states", "program": "our DFT code", "known_error": "In our tests on 61 crystals, our DFT code and VASP agreed within 0.05 eV on a centre and 1 point on a share nine times in ten, but another choice of orbitals often changes a share by 10 to 60% of itself, and typically moves a centre by 0.1 eV, or by 0.3 for an early metal's d and 0.7 for a metal's p."}, "notes": ["Our DFT code projects the states on free atoms' orbitals, made orthogonal by Löwdin's method, and our own script averages over energy, so counts and shares are approximate.", "A shell's centre is the mean energy of the middle 80% of its filled states, over all its element's atoms, and its marks are the means around their 10% and 90% points. Its count includes its share of the bonds, so a formally empty shell has one too.", "Energies are from the Fermi level, and states are counted down to −12 eV, or −17 for Ti 3d, Sn 5s and Sn 5p. A shell may have gaps between its marks, so its centre is a mean and needn't be a level. Weight in a distant band can pull a mark far out, and the centre too.", "Densities of states are of both spins, and are converged to about 5%, except beside narrow peaks and in dips. Those at the Fermi level are averaged over about 0.1 eV, so beside a steep edge they take in its tail.", "The rest of the states lies in shells that aren't named, such as most elements' outer s, or in no orbital, as between the atoms. Most metals' empty p shells aren't projected on, so their neighbours' counts and shares take in part of that weight.", "These states are calculated without spin–orbit coupling, which would split Sn 5p.", "The remaining notes are on the crystal's structure and ground state.", "r²SCAN puts the magnetic metals Cr, Fe and Co too low in energy beside many of their compounds, so one that has been made can seem unstable, most of all where that element is among its competing phases.", "r²SCAN can give a metal moments that are too large, or that the real one lacks, and can choose the wrong order."], "values": {"filled_shells": {"Ti 3d": {"electrons_per_atom": 3.0, "centre_eV": -1.49, "lower_mark_eV": -4.2, "upper_mark_eV": -0.2}, "Co 3d": {"electrons_per_atom": 7.7, "centre_eV": -2.8, "lower_mark_eV": -4.0, "upper_mark_eV": -1.2}, "Sn 5s": {"electrons_per_atom": 1.4, "centre_eV": -7.96, "lower_mark_eV": -9.5, "upper_mark_eV": -4.5}, "Sn 5p": {"electrons_per_atom": 3.2, "centre_eV": -2.95, "lower_mark_eV": -5.6, "upper_mark_eV": -1.2}}, "states_at_the_fermi_level_per_eV_per_atom": 0.79, "mean_states_per_eV_per_atom_in_ranges_from_the_fermi_level": {"−1.5 to 0 eV": 0.85, "−0.3 to 0 eV": 0.87, "0 to 0.3 eV": 0.73, "0 to 1.5 eV": 0.94}, "shares_at_the_fermi_level_percent": {"Ti 3d": 78, "Co 3d": 10, "Sn 5p": 5, "the rest": 6}, "states_at_the_fermi_level_per_eV_per_atom_of_its_element": {"Ti 3d": 1.11, "Co 3d": 0.7, "Sn 5s": 0.009, "Sn 5p": 0.12}}, "structure": {"cell": {"a": 8.186, "c": 5.485}, "sites": [["Ti", "4d", "1/3", "2/3", 0], ["Ti", "6g", 0.2552, 0, 0.25], ["Co", "2b", 0, 0, 0], ["Sn", "6g", 0.6095, 0, 0.25]], "relaxed_in": "r²SCAN", "starting_structure": "a calculated one from the Materials Project"}, "ground_state": {"method": "r²SCAN", "program": "our DFT code", "energy_above_hull_meV_per_atom": 10, "magnetic_order": "ferrimagnetic"}, "notes_on_the_results": {"notes": ["Within 1.5 eV of the Fermi level the density of states, per eV and atom and averaged over about 0.1 eV, is highest (1.94) at the upper end of that range. Within 1.5 eV of the Fermi level it is lowest (0.61) at −1.35 eV."]}, "run_times": {"this_property": ["Our DFT code, r²SCAN single point with density of states (18 atoms, 175 k-points, 1,200-point k-mesh for the density of states, spin-polarised): 83 s on 16 vCPUs (AMD EPYC)."]}}